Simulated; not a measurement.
{"formula": "Rh2CrIn", "space_group": "I4/mmm", "property": "magnetocrystalline anisotropy and orbital moments", "method": {"name": "r²SCAN with spin–orbit coupling, in the projected form, by second variation, summed by tetrahedra", "program": "dft", "known_error": "On 20 ferromagnetic metals in our tests, given their measured structures and orders, it had the measured easy direction for 16 and the anisotropy constant within a factor of two for 10, but another order can reverse its sign. r²SCAN has no unique form for spins that can tilt. On 60 random magnets with small cells, in the DFT code but with smearing, older PAW data and coarser k-meshes, the spin–orbit part in its multicollinear form, which we trust less, differed from the projected form's by a median of 21%, and had the other sign for 6. In the projected form, second variation came within 10% of self-consistent runs for 56 of the 58 of those that had both."}, "notes": ["In the calculated order, spins are opposed in half of the Cr–Cr pairs at 4.24 Å and in half at 4.51 Å. The real crystal's pattern can be another.", "The anisotropy is for 0 K, and includes the dipolar energy. We haven't tested the orbital moments against measurements.", "The remaining notes are on the crystal's structure and ground state.", "r²SCAN can give a metal moments that are too large, or that the real one lacks, and can choose the wrong order."], "structure": {"cell": {"a": 4.237, "c": 6.751}, "sites": [["Rh", "4d", 0, 0.5, 0.25], ["Cr", "2a", 0, 0, 0], ["In", "2b", 0, 0, 0.5]], "relaxed_in": "r²SCAN", "starting_structure": "a calculated one from the Alexandria database"}, "values": {"anisotropy_constant_MJ_per_m3": 1.01, "anisotropy_energy_meV_per_magnetic_atom": 0.38, "easy_axis": "[0 1 0.04]", "hard_axis": "[0 −0.10 1]", "direction_is_clear_of_the_k_point_error": true, "orbital_moments_μB": {"spins along [0 1 0.04]": {"Rh": 0.018, "Cr": 0.023}, "spins along a": {"Rh": 0.005, "Cr": 0.018}}}, "ground_state": {"method": "r²SCAN", "program": "dft", "energy_above_hull_meV_per_atom": null, "magnetic_order": "antiferromagnetic"}, "notes_on_the_results": {"notes": ["Spin–orbit coupling is added to the collinear state by second variation. In r²SCAN the spin moments within atomic spheres are Cr ±3.05 μB.", "The easiest direction is [0 1 0.04]. Spins along a cost 0.380 meV per magnetic atom more, and along [0 −0.10 1], the hardest, 1.198. The barrier between the first two is K = 1.01 MJ/m³, to within about 0.06 from the k-points and how they are summed. The order has less symmetry than the crystal, and this is for the domain whose spins are reversed by the shortest step along b and kept by that along a.", "In meV per magnetic atom, the energy along a less that along [0 1 0.04] is made of +0.371 from spin–orbit coupling in second variation with smearing, +0.044 from removing the smearing and −0.035 from the dipolar fields between the atoms (without a sample's shape). Half the change in each element's spin–orbit energy is Rh +0.365, Cr −0.042, In +0.032. That splits what two elements cause together equally between them, and would add up to the first part if second order were exact.", "Orbital moments are means over a site's atoms, projected on orthogonalised (Löwdin) atomic orbitals, in second variation, and positive where parallel to the atom's spin.", "The dipolar part is summed over the spin density of the run without spin–orbit coupling. It leaves out each atom's field on itself, taking an atom to be all the points that lie nearest to it. With touching spheres as the atoms, it would be −0.04 meV per magnetic atom, in place of −0.03.", "In its projected form, r²SCAN sees the spin density only along the direction that is being tested, so a tilt of the spins away from that direction has no exchange field.", "The finest k-mesh has 2,400 points. The directions' energies are summed on it by tetrahedra, which have no smearing but converge more slowly with the k-mesh. The density, the spin and orbital moments and the elements' shares have a Gaussian smearing of 0.1 eV. The PAW data and the cutoff, of 528 eV, are the defaults of the DFT code.", "The remaining notes are on the crystal's structure and ground state.", "The energy above the hull isn't given."]}, "run_times": {"this_property": ["r²SCAN single point (8 atoms, 300 k-points, spin-polarised): 39 s on 4 vCPUs (Intel Xeon).", "NumPy and SciPy, dipolar sum over the spin density: 5 s on 4 vCPUs (Intel Xeon).", "r²SCAN single point with force-theorem magnetic anisotropy, continued from the converged state (8 atoms, 300 k-points, 2,400-point k-mesh for the non-self-consistent bands, spin-polarised): 10 min on 4 vCPUs (Intel Xeon).", "Together these used 43 vCPU-minutes."]}}